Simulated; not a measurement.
{"formula": "La8Sn5Te", "space_group": "I-4", "property": "magnetic moments under pressure", "method": {"name": "r²SCAN, from cells of slightly less and more volume with the shape and atoms relaxed, at 0 K", "program": "dft", "known_error": "In our tests of r²SCAN on three strongly magnetic metals, the net moment's fall with pressure was within 12% of the measured one in two of them, but three times too small in YFe₂, and in 29 crystals whose d ln m/d ln V was 1 or more, another meta-GGA found no magnetic order in half, and typically differed by a factor of two in the rest."}, "notes": ["The values leave out spin–orbit coupling."], "caution": "Some of these results are doubtful; see the notes after them.", "structure": {"cell": {"a": 9.813, "c": 9.817}, "sites": [["La", "8g", 0.0709, 0.3178, 0.9407], ["La", "8g", 0.0724, 0.1773, 0.3048], ["Sn", "2a", 0, 0, 0], ["Sn", "8g", 0.1264, 0.2491, 0.6233], ["Te", "2c", 0, 0.5, 0.25]], "relaxed_in": "r²SCAN", "starting_structure": "a calculated one from the Alexandria database"}, "values": {"log_moment_slope_with_log_volume": null, "hydrostatic_bulk_modulus_GPa": 49.5}, "ground_state": {"method": "r²SCAN", "program": "dft", "energy_above_hull_meV_per_atom": 16, "magnetic_order": "ferromagnetic", "kind_of_order_is_decided_in_this_method": false}, "notes_on_the_results": {"notes": ["With 2% less and more volume (steps of 0.02 in ln V), and the shape and atoms relaxed, in the same magnetic order, the pressure changes by +1.03 and −0.95 GPa, which is a bulk modulus of 49.5 GPa. Each 1% of volume changes a by 0.33% and c by 0.34%.", "The integral of the spin density's size, which is 0.16 μB per atom, changes by −4.21% when squeezed and by +2.52% when stretched. Those make no single slope, as where the spin state changes. The squeezed side alone gives a d ln m/d ln V of 2.11 and the stretched side 1.26, and neither counts as a result.", "The remaining notes are on the crystal's structure and ground state.", "The magnetic order is undecided, since the lowest states are too close to rank with confidence. DFT often gives a metal weak moments that the real one lacks, so this one's may not be real."]}, "run_times": {"this_property": ["r²SCAN relaxation in a fixed cell, 5 runs (14 atoms, 192 k-points, spin-polarised): from 98 s (1 step) to 4.8 min (4 steps) on 16 vCPUs (Intel Xeon), summing to 16 min."]}}